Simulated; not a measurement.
{"formula": "CuTaVS4", "space_group": "Imma", "property": "electric field gradients and quadrupole couplings", "method": {"name": "r²SCAN", "program": "dft", "known_error": "In our tests on 74 crystals, none a known magnet or with a U, 83 quadrupole couplings lay typically 10% from the measured ones, but small ones can be far off, and in four salts with nearly degenerate d orbitals Fe's Mössbauer splittings were mostly 1.6 to 3 times too large."}, "notes": ["The gradients are for atoms at rest. Vzz is the tensor's principal value of largest size. A coupling is the size of eQVzz/h, for the isotope's tabulated quadrupole moment Q (Stone, IAEA, INDC(NDS)-0833, 2021). A site's number counts its element's sites in the structure's order.", "Spin–orbit coupling is left out, which can move the gradients at and beside Ta. In our tests it moved some heavy elements' by next to nothing, and Bi's in Bi₂Se₃ by over half.", "The gradients are those of the magnetic state, whose order, uneven filling of the orbitals or slight distortion can give a site a gradient or an asymmetry that the structure's symmetry forbids. Where it makes a site's atoms differ, the largest is given. An NQR line leaves out the hyperfine field of that order, which would split it.", "The remaining notes are on the crystal's structure and ground state.", "Without a U, r²SCAN can turn an insulating sulfide or selenide with moments into a metal, as r²SCAN did GaV₄S₈ in our tests, though most such metals had no gap in HSE06 either.", "r²SCAN can give a metal moments that are too large, or that the real one lacks, and can choose the wrong order."], "caution": "Some of these results are doubtful; see the notes after them.", "structure": {"cell": {"a": 7.016, "b": 7.148, "c": 9.987}, "sites": [["Cu", "4e", 0, 0.25, 0.622], ["Ta", "4c", 0.25, 0.25, 0.25], ["V", "4a", 0, 0, 0], ["S", "8h", 0, 0.0057, 0.2469], ["S", "8i", 0.2396, 0.25, 0.0056]], "relaxed_in": "r²SCAN", "starting_structure": "a calculated one from the Alexandria database"}, "values": {"sites": {"Cu": {"Vzz_1e21_V_per_m2": -1.54, "asymmetry": 0.86, "Vzz_axis": "along a", "isotope": "63Cu", "quadrupole_coupling_size_MHz": 8.2, "highest_NQR_line_MHz": 4.57}, "Ta": {"Vzz_1e21_V_per_m2": 11.8, "asymmetry": 0.25, "isotope": "181Ta", "quadrupole_coupling_size_MHz": 907, "highest_NQR_line_MHz": 193}, "V": {"Vzz_1e21_V_per_m2": 2.23, "asymmetry": 0.2, "isotope": "51V", "quadrupole_coupling_size_MHz": 2.81, "highest_NQR_line_MHz": 0.6}, "S1": {"Vzz_1e21_V_per_m2": 1.75, "asymmetry": 0.43, "isotope": "33S", "quadrupole_coupling_size_MHz": 2.94, "highest_NQR_line_MHz": 1.51}, "S2": {"Vzz_1e21_V_per_m2": 1.74, "asymmetry": 0.49, "isotope": "33S", "quadrupole_coupling_size_MHz": 2.93, "highest_NQR_line_MHz": 1.52}}}, "ground_state": {"method": "r²SCAN", "program": "dft", "energy_above_hull_meV_per_atom": 24, "magnetic_order": "antiferromagnetic"}, "notes_on_the_results": {"notes": ["By Löwdin's projections, Cu's d orbitals hold 9.72 electrons, and dxy + dx²−y² − (dxz + dyz)/2 − dz² is −0.01, with z along the axis of Vzz. These counts move charge from anions to cations, so they compare only between sites with like neighbours, and to about 0.03 electron. A positive imbalance makes Vzz more positive, but uneven p orbitals, which aren't counted, often outweigh it.", "At Ta, V, S1 and S2, a coarser mesh of k-points may change the gradient by up to a quarter, or by 0.04 × 10²¹ V/m² where it is small.", "Where the asymmetry is near 1, Vzz's sign and axis say little."]}, "run_times": {"this_property": ["r²SCAN single point with electric field gradients, 2 runs (28 atoms, spin-polarised): 72 s (96 k-points) and 1.8 min (200 k-points) on 16 vCPUs (AMD EPYC).", "r²SCAN single point (28 atoms, 192 k-points, spin-polarised): 2.3 min on 16 vCPUs (AMD EPYC).", "Together these used 83 vCPU-minutes."]}}